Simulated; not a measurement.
{"formula": "Y3MgRh4", "space_group": "R-3m", "property": "relaxed structure and formation energy", "method": {"name": "r²SCAN", "program": "dft", "known_error": "On alloys and other crystals with few anions or none in our tests, it missed measured formation enthalpies by 0.05 eV per atom and volumes by 1.5% on average. Its competing phases and elements may have used any of our builds. Put on one zero, their energies agreed within 0.13 meV per atom in nine of ten, but about one magnetic run in fifty ended in another state."}, "notes": ["A learned potential took the relaxation's first steps, and DFT finished it. No distortion of lower symmetry was looked for, except any that an order of spins or orbitals brings, so the crystal may be unstable against one.", "The hull is built from a list of measured and predicted phases of these elements, in the same method. Most of those were relaxed by a learned potential and then loosely by DFT, which in a few left the potential's cell as it was.", "In our tests the cohesive energies of 22 transition metals missed by 0.4 eV per atom on average, and a compound carries its elements' errors in proportion.", "The states at the Fermi level are averaged over about 0.1 eV.", "A label such as Y1 counts that element's sites, in the structure's order.", "The formation energy is relative to hcp Y (ferromagnetic in r²SCAN, unlike the real metal; the moments lower that metal by about 40 meV per Y atom), hcp Mg and fcc Rh.", "Our list of phases has no other structure of this formula, so none was compared."], "values": {"formation_energy_eV_per_atom": -0.796, "energy_above_hull_meV_per_atom": 0, "cohesive_energy_eV_per_atom": 5.28, "band_gap_eV": 0.0, "states_at_fermi_level_per_eV_per_atom": 0.34, "unenhanced_sommerfeld_coefficient_mJ_per_K2_per_mol_of_atoms": 0.81, "density_g_per_cm3": 7.8, "volume_Å3_per_atom": 18.69, "magnetic_order": "none", "dimensions_of_bonding": 3, "is_polar": false, "nearest_neighbours_Å": {"Y–Rh": 2.77, "Mg–Rh": 2.86}, "neighbours": {"Y1": "8 Rh (2 at 2.88 and 6 at 2.91 Å) and 6 Y at 3.42 Å", "Y2": "8 Rh at 2.77 to 3.05 Å, 3 Mg at 3.27 Å and 3 Y at 3.42 Å", "Mg": "8 Rh (2 at 2.86 and 6 at 2.90 Å) and 6 Y at 3.27 Å", "Rh1": "5 Y (1 at 2.77, 3 at 2.85 and 1 at 2.88 Å), 3 Mg at 2.90 Å and 6 Rh (3 at 3.32 and 3 at 3.35 Å)", "Rh2": "1 Mg at 2.86 Å, 7 Y (3 at 2.91, 3 at 2.93 and 1 at 3.05 Å) and 6 Rh (3 at 3.32 and 3 at 3.38 Å)"}, "lowest_mixture_of_other_formulas": [{"formula": "Y2MgRh3", "space_group": "P-3m1", "share_of_atoms": 0.5, "formation_energy_eV_per_atom": -0.768, "structure_is_from": "Alexandria"}, {"formula": "Y5MgRh6", "space_group": "Immm", "share_of_atoms": 0.5, "formation_energy_eV_per_atom": -0.823, "structure_is_from": "Alexandria"}], "energy_above_that_mixture_meV_per_atom": -1}, "structure": {"cell": {"a": 4.734, "c": 23.117}, "sites": [["Y", "3a", 0, 0, 0], ["Y", "6c", 0, 0, 0.2444], ["Mg", "3b", 0, 0, 0.5], ["Rh", "6c", 0, 0, 0.1246], ["Rh", "6c", 0, 0, 0.3764]], "relaxed_in": "r²SCAN", "before_relaxation": {"source": "a calculated one from the Alexandria database", "space_group": "R-3m", "cell": {"a": 4.757, "c": 23.364}, "sites": [["Y", "3a", 0, 0, 0], ["Y", "6c", 0, 0, 0.2448], ["Mg", "3b", 0, 0, 0.5], ["Rh", "6c", 0, 0, 0.1249], ["Rh", "6c", 0, 0, 0.3764]]}}, "notes_on_the_results": {"notes": ["The relaxed crystal is itself among the listed phases, one from Alexandria.", "No lower state came from starting with parallel spins."]}, "run_times": {"relaxation_and_ground_state": ["The learned potential PET-MAD, first guess at the structure, which DFT may not use (8 atoms): 18 s on 4 vCPUs (Intel Xeon).", "r²SCAN single point, 4 runs (8 atoms): from 5 s (64 k-points, spin-polarised) to 9 s (256 k-points, spin-polarised, light settings) on 4 vCPUs, summing to 29 s.", "r²SCAN single point (8 atoms, 256 k-points, spin-polarised, light settings): 4 s on 16 vCPUs (AMD EPYC).", "r²SCAN relaxation (8 atoms, 256 k-points, 5 steps): 18 s on 4 vCPUs (Intel Xeon Platinum 8488C).", "r²SCAN single point with band energies (8 atoms, 338 k-points, bands at 154 k-points): 18 s on 4 vCPUs (Intel Xeon 6975P-C).", "Together these used 6.6 vCPU-minutes."]}}